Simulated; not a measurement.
{"formula": "HfRhPtCu", "space_group": "Pmmm", "property": "orbital make-up of the electronic states", "method": {"name": "r²SCAN, with Löwdin's projections of the states", "program": "our DFT code", "known_error": "In our tests on 61 crystals, our DFT code and VASP agreed within 0.05 eV on a centre and 1 point on a share nine times in ten, but another choice of orbitals often changes a share by 10 to 60% of itself, and typically moves a centre by 0.1 eV, or by 0.3 for an early metal's d and 0.7 for a metal's p."}, "notes": ["Our DFT code projects the states on free atoms' orbitals, made orthogonal by Löwdin's method, and our own script averages over energy, so counts and shares are approximate.", "A shell's centre is the mean energy of the middle 80% of its filled states, over all its element's atoms, and its marks are the means around their 10% and 90% points. Its count includes its share of the bonds, so a formally empty shell has one too.", "Energies are from the Fermi level, and states are counted down to −12 eV, or −17 for Hf 5d. A shell may have gaps between its marks, so its centre is a mean and needn't be a level. Weight in a distant band can pull a mark far out, and the centre too.", "Densities of states are of both spins, and are converged to about 5%, except beside narrow peaks and in dips. Those at the Fermi level are averaged over about 0.1 eV, so beside a steep edge they take in its tail.", "These states are calculated without spin–orbit coupling, which would split Hf 5d and Pt 5d."], "caution": "Some of these results are doubtful; see the notes after them.", "values": {"filled_shells": {"Hf 5d": {"electrons_per_atom": 2.9, "centre_eV": -4.14, "lower_mark_eV": -6.4, "upper_mark_eV": -1.6}, "Rh 4d": {"electrons_per_atom": 8.4, "centre_eV": -3.23, "lower_mark_eV": -5.6, "upper_mark_eV": -1.5}, "Pt 5d": {"electrons_per_atom": 9.0, "centre_eV": -4.42, "lower_mark_eV": -6.0, "upper_mark_eV": -2.1}, "Cu 3d": {"electrons_per_atom": 9.7, "centre_eV": -3.52, "lower_mark_eV": -5.1, "upper_mark_eV": -2.3}}, "states_at_the_fermi_level_per_eV_per_atom": 0.15, "mean_states_per_eV_per_atom_in_ranges_from_the_fermi_level": {"−1.5 to 0 eV": 0.33, "−0.3 to 0 eV": 0.097, "0 to 0.3 eV": 0.27, "0 to 1.5 eV": 0.68}, "shares_at_the_fermi_level_percent": {"Hf 5d": 29, "Cu 3d": 11, "Pt 5d": 9, "Rh 4d": 9, "the rest": 42}, "states_at_the_fermi_level_per_eV_per_atom_of_its_element": {"Hf 5d": 0.17, "Rh 4d": 0.051, "Pt 5d": 0.053, "Cu 3d": 0.066}}, "structure": {"cell": {"a": 3.669, "b": 3.957, "c": 4.122}, "sites": [["Hf", "1a", 0, 0, 0], ["Rh", "1f", 0.5, 0.5, 0], ["Pt", "1d", 0.5, 0, 0.5], ["Cu", "1g", 0, 0.5, 0.5]], "relaxed_in": "r²SCAN", "starting_structure": "a calculated one from the Alexandria database"}, "ground_state": {"method": "r²SCAN", "program": "our DFT code", "energy_above_hull_meV_per_atom": 0, "magnetic_order": "none"}, "notes_on_the_results": {"notes": ["Within 1.5 eV of the Fermi level the density of states, per eV and atom and averaged over about 0.1 eV, is highest (1.38) at the lower end of that range. Within 1.5 eV of the Fermi level it is lowest (0.073) at −0.35 eV.", "The rest of the states lies in shells that aren't named, such as most elements' outer s, or in no orbital, as between the atoms. At the Fermi level it is so large that the named shells are a poor description. Most metals' empty p shells aren't projected on, so their neighbours' counts and shares take in part of that weight."]}, "run_times": {"this_property": ["Our DFT code, r²SCAN single point with density of states (4 atoms, 810 k-points, 4,896-point k-mesh for the density of states): 52 s on 4 vCPUs (AMD EPYC)."]}}